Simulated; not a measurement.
{"formula": "ZnTeO3", "space_group": "Pbca", "property": "effective masses", "method": {"name": "r²SCAN without spin–orbit coupling or phonons, as the bare bands' conductivity masses, averaged over each edge's carriers at 300 K", "program": "The DFT code and BoltzTraP2 26.3.1"}, "notes": ["A carrier's mass is the harmonic mean over directions.", "The distance to the next band is the least at one k-point, among the states within 0.1 eV of the edge.", "Spin–orbit coupling on its heavy atoms can change the masses markedly.", "Coordinates of k are in the reciprocal axes of the conventional cell.", "The remaining notes are on the crystal's structure and ground state.", "The gap in r²SCAN is typically 20 to 30% too narrow, by our tests."], "caution": "Some of these results are doubtful; see the notes after them.", "structure": {"cell": {"a": 6.341, "b": 12.32, "c": 7.375}, "sites": [["Zn", "8c", 0.121, 0.0899, 0.11], ["Te", "8c", 0.0903, 0.1433, 0.5619], ["O", "8c", 0.03, 0.59, 0.1567], ["O", "8c", 0.1561, 0.5649, 0.5362], ["O", "8c", 0.1953, 0.2245, 0.9734]], "relaxed_in": "r²SCAN", "starting_structure": "a measured one from the Crystallography Open Database"}, "values": {"electron_mass_mₑ": 1.7, "electron_masses_by_direction_mₑ": {"along b": 1.6, "along a": 1.7, "along c": 1.9}, "electron_density_of_states_mass_mₑ": 4.3, "effective_density_of_conduction_states_at_300_K_per_cm3": 2.2e+20, "conduction_bottom_at": "near k = (0.19, 0, 0.44)", "distance_to_the_next_conduction_band_eV": 0.0, "hole_mass_mₑ": 3.0, "hole_masses_by_direction_mₑ": {"along c": 2.1, "along b": 3.4, "along a": 4.2}, "hole_density_of_states_mass_mₑ": 6.6, "effective_density_of_valence_states_at_300_K_per_cm3": 4.3e+20, "valence_top_at": "near k = (0.19, 0, 0.44)", "distance_to_the_next_valence_band_eV": 0.0}, "ground_state": {"method": "r²SCAN", "program": "dft", "energy_above_hull_meV_per_atom": 0, "magnetic_order": "none"}, "notes_on_the_results": {"notes": ["Two bands meet at the valence top.", "The remaining notes are on the crystal's structure and ground state.", "Learned potentials relaxed some other structures of this formula and put them higher, and DFT didn't calculate them, so one may still be lower."], "on_the_method": {"known_error": "We have no test on bands as narrow as its holes', whose masses depend strongly on the functional, and whose real carriers often hop as small polarons, while in our tests the electrons' masses of 12 semiconductors were 8% off HSE06's."}}, "run_times": {"this_property": ["r²SCAN single point with band energies, 6 runs (40 atoms, 18 k-points): from 25 s (bands at 27 k-points) to 3.5 min (bands at 320 k-points) on 16 vCPUs, summing to 10 min.", "r²SCAN single point with band energies (40 atoms, 18 k-points, bands at 2 k-points): 39 s on 4 vCPUs (AMD EPYC).", "BoltzTraP2, band interpolation and Boltzmann transport (40 atoms, 13 bands, 477 irreducible k-points): 13 s on 4 vCPUs (AMD EPYC).", "Together these used 2.7 vCPU-hours."]}}